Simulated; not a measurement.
{"formula": "Ca4Sn2N", "space_group": "I4_1/amd", "property": "band gap", "method": {"name": "HSE06, without phonons or spin–orbit coupling, but for the values that name the coupling", "program": "dft", "known_error": "In our tests HSE06 closed several narrow gaps, of up to 0.3 eV, and an optical one of 0.75 eV. A zero can also be false where the real crystal has a lower symmetry."}, "notes": ["The calculation keeps the crystal's symmetry, so it could miss a gap that needs orbitals or charges to order, or atoms to pair."], "structure": {"origin_choice": 2, "cell": {"a": 4.874, "c": 28.936}, "sites": [["Ca", "8e", 0, 0.25, 0.1226], ["Ca", "8e", 0, 0.25, 0.7931], ["Sn", "8e", 0, 0.25, 0.2894], ["N", "4a", 0, 0.75, 0.125]], "relaxed_in": "r²SCAN", "starting_structure": "a calculated one, made by putting other elements into a structure from the Materials Project or the Crystallography Open Database and relaxing it with the learned potential PET-OMat"}, "values": {"band_gap_eV": 0.0, "band_gap_with_spin_orbit_eV": 0.0}, "ground_state": {"method": "r²SCAN", "program": "dft", "energy_above_hull_meV_per_atom": 68, "band_gap_eV": 0.0, "band_gap_with_spin_orbit_eV": 0.0, "magnetic_order": "none"}, "notes_on_the_results": {"notes": ["When HSE06 is made self-consistent with spin–orbit coupling, there is still no gap."]}, "run_times": {"this_property": ["HSE06 single point with band energies (14 atoms, 49 k-points, bands at 8 k-points): 29 s on 16 vCPUs (AMD EPYC).", "r²SCAN+SOC single point with band energies (14 atoms, 100 k-points, with a search for the band edges over many further k-points): 44 s on 16 vCPUs (AMD EPYC).", "HSE06+SOC single point with band energies (14 atoms, 49 k-points, bands at 3 k-points): 3.0 min on 32 vCPUs (AMD EPYC).", "Together these used 1.9 vCPU-hours."]}}